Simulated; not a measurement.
{"formula": "Cs2CdSnBr6", "space_group": "Fm-3m", "property": "relaxed structure and formation energy", "method": {"name": "r²SCAN+rVV10", "program": "dft"}, "notes": ["A learned potential took the relaxation's first steps, and DFT finished it. No distortion of lower symmetry was looked for, except any that an order of spins or orbitals brings, so the crystal may be unstable against one.", "The values with spin–orbit coupling rest on a further run, with no atom moved. All the others leave it out.", "The hull is built from a list of measured and predicted phases of these elements, in the same method. Most of those were relaxed by a learned potential and then loosely by DFT, which in a few left the potential's cell as it was.", "The formation energy is relative to bcc Cs, hcp Cd, grey Sn and solid Br₂.", "Our list of phases has no other structure of this formula, so none was compared.", "The gap of a halide in r²SCAN+rVV10 is typically 25 to 35% too narrow, by our tests."], "structure": {"cell": {"a": 11.272}, "sites": [["Cs", "8c", 0.25, 0.25, 0.25], ["Cd", "4a", 0, 0, 0], ["Sn", "4b", 0.5, 0.5, 0.5], ["Br", "24e", 0.2437, 0, 0]], "relaxed_in": "r²SCAN+rVV10", "before_relaxation": {"source": "a calculated one from the Open Quantum Materials Database", "space_group": "Fm-3m", "cell": {"a": 11.488}, "sites": [["Cs", "8c", 0.25, 0.25, 0.25], ["Cd", "4a", 0, 0, 0], ["Sn", "4b", 0.5, 0.5, 0.5], ["Br", "24e", 0.2445, 0, 0]]}}, "values": {"formation_energy_eV_per_atom": -1.416, "energy_above_hull_meV_per_atom": 11, "cohesive_energy_eV_per_atom": 2.94, "band_gap_eV": 1.44, "gap_is_direct": false, "least_direct_gap_eV": 2.27, "density_g_per_cm3": 4.53, "volume_Å3_per_atom": 35.81, "magnetic_order": "none", "formation_energy_with_spin_orbit_eV_per_atom": -1.41, "band_gap_with_spin_orbit_eV": 1.42, "least_direct_gap_with_spin_orbit_eV": 2.23, "dimensions_of_bonding": 3, "is_polar": false, "nearest_neighbours_Å": {"Cd–Br": 2.75, "Sn–Br": 2.89, "Cs–Br": 3.99}, "neighbours": {"Cs": "12 Br at 3.99 Å [CsBr₁₂ cuboctahedron]", "Cd": "6 Br at 2.75 Å [CdBr₆ octahedron]", "Sn": "6 Br at 2.89 Å [SnBr₆ octahedron]", "Br": "1 Cd at 2.75 Å, 1 Sn at 2.89 Å (Cd–Br–Sn 180°) and 4 Cs at 3.99 Å"}, "lowest_mixture_of_other_formulas": [{"formula": "CsCdBr3", "space_group": "P6_3/mmc", "share_of_atoms": 0.5, "formation_energy_eV_per_atom": -1.498, "structure_is_from": "the Materials Project"}, {"formula": "CsSn2Br5", "space_group": "I4/mcm", "share_of_atoms": 0.343, "formation_energy_eV_per_atom": -1.18, "structure_is_from": "the Materials Project"}, {"formula": "Cs4SnBr6", "space_group": "R-3c", "share_of_atoms": 0.157, "formation_energy_eV_per_atom": -1.741, "structure_is_by_analogy": true}], "energy_above_that_mixture_meV_per_atom": 11}, "notes_on_the_results": {"notes": ["Through its 6 Br, Cd shares corners with 6 Sn. Through its 6 Br, Sn shares corners with 6 Cd. That count leaves out Cs.", "No moments survive from a start with parallel spins.", "The band gap is indirect, from X to L. The least direct gap lies at a point near k = (0.57, 0.51, 0.42). Here k is in the reciprocal axes of the conventional cell."], "on_the_method": {"known_error": "On compounds with a large volume per atom in our tests, it missed measured formation enthalpies by 0.06 eV per atom and volumes by 1.7% on average. Its competing phases and elements may have used any of our builds. Put on one zero, their energies agreed within 0.13 meV per atom in nine of ten, but about one magnetic run in fifty ended in another state."}}, "run_times": {"relaxation_and_ground_state": ["The learned potential PET-MAD, first guess at the structure, which DFT may not use (10 atoms): 12 s on 4 vCPUs (AMD EPYC).", "r²SCAN+rVV10 single point, 2 runs (10 atoms): 6 s (16 k-points) and 11 s (3×3×3 k-mesh, spin-polarised) on 4 vCPUs (Intel Xeon).", "r²SCAN+rVV10 relaxation (10 atoms, 3×3×3 k-mesh, 5 steps): 10 s on 4 vCPUs (Intel Xeon).", "r²SCAN+rVV10 relaxation (10 atoms, 5×5×5 k-mesh, 2 steps): 5 s on 16 vCPUs (Intel Xeon).", "r²SCAN+rVV10 single point with band energies, 3 runs (10 atoms, 3×3×3 k-mesh): from 11 s (bands at 22 k-points) to 26 s (bands at 15 k-points) on 4 vCPUs (Intel Xeon), summing to 49 s.", "r²SCAN+rVV10+SOC single point with band energies (10 atoms, 16 k-points, bands at 9 k-points): 4 s on 16 vCPUs (AMD EPYC).", "Together these used 8.3 vCPU-minutes."]}}